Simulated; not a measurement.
{"formula": "AgCuAl2Te4", "space_group": "I-4", "property": "point defect", "of": {"defect": "interstitial H"}, "method": {"name": "HSE06 supercell at one k-point, with the atoms held where r²SCAN+rVV10 left them after a search in PBEsol, and corrected for its size", "program": "VASP 6.6.1, with our DFT code for the band gap and the permittivities, and pydefect 0.10.1 for the correction", "known_error": "Hydrogen's levels were 0.09 eV from measured ones on average in eight semiconductors."}, "notes": ["Charges from +1 to −3 were calculated, in a supercell of 48 atoms whose images lie 11.5 Å apart. There, at one mean-value k-point, away from Γ, VASP relaxed 17 defect structures with PBEsol, and then, with r²SCAN+rVV10, the best at each charge that the defect held. A relaxation stops, often at its first step in the second functional, once it is predicted to gain under 4 meV more in the first or 8 meV in the second, and that gain is counted. One that runs out of steps may have up to 50 meV left. The size correction (after Kumagai and Oba) uses a static permittivity of 9.7 to 9.9 by axis.", "Only its likeliest places were calculated, so a lower one may have been missed. Only the nearest neighbours are listed, so longer bonds may be left out.", "The remaining notes are on the crystal's structure and ground state.", "r²SCAN+rVV10 puts Cu's and Ag's filled d levels too high, so such a compound's gap is typically 0.6 to 1.1 eV too narrow, and can close.", "With spin–orbit coupling a gap in r²SCAN+rVV10 is usually too narrow, so it needn't be nearer the real one than the gap without."], "caution": "Some of these results are doubtful; see the notes after them.", "values": {"host_band_gap_eV": 2.12, "stable_charges": [1, -1], "transition_levels": [{"charges": "+1/-1", "above_valence_band_eV": 0.67, "below_conduction_band_eV": 1.45}]}, "structure": {"cell": {"a": 6.16, "c": 12.05}, "sites": [["Ag", "2a", 0, 0, 0], ["Cu", "2c", 0, 0.5, 0.25], ["Al", "2b", 0, 0, 0.5], ["Al", "2d", 0, 0.5, 0.75], ["Te", "8g", 0.2372, 0.2445, 0.3692]], "relaxed_in": "r²SCAN+rVV10", "starting_structure": "a calculated one from the Open Quantum Materials Database"}, "ground_state": {"method": "r²SCAN+rVV10", "program": "our DFT code", "energy_above_hull_meV_per_atom": 7, "magnetic_order": "none"}, "notes_on_the_results": {"notes": ["VASP then ran HSE06 on four of the defect's structures and on the perfect cell, with the atoms held. Those are the states that were stable in r²SCAN or might become so, and the hybrid hasn't tested any other charge. The valence-band top is the perfect cell's highest level, moved by r²SCAN's step from its k-point to the true top, and the gap of 2.1 eV is HSE06's by our DFT code. These values leave out spin–orbit coupling, which narrows the ground state's gap by 0.14 eV.", "As the Fermi level rises through the gap, the defect's charge goes from +1 to −1. (+1/−1) lies 0.67 eV above the valence-band top and 1.45 eV below the conduction-band bottom. It takes more than one electron at once (negative U), and there the charge 0 lies 0.59 eV higher by a hydrogen-like estimate.", "Counting from the valence-band top, the study from r²SCAN+rVV10's energies, in the same gap, has (+1/−1) at 0.66 eV.", "At a charge of +1, it has 1 Cu at 1.73 Å and 1 Te at 1.76 Å. At a charge of −1, it has 2 Al at 1.78 to 1.83 Å.", "At a charge of −3 at least one starting structure didn't settle, or rearranged the whole cell, and is left out."]}, "run_times": {"this_property": ["Our DFT code, r²SCAN single point, 2 runs (8 atoms): 10 s (36 k-points) and 19 s (200 k-points) on 4 vCPUs (AMD EPYC).", "Our DFT code, r²SCAN single point with band energies, 3 runs (8 atoms): from 14 s (36 k-points, bands at 18 k-points) to 20 s (36 k-points, bands at 62 k-points) on 4 vCPUs (AMD EPYC), summing to 48 s.", "Our DFT code, HSE06 single point with band energies (8 atoms, 4×4×4 k-mesh, bands at 2 k-points): 80 s on 16 vCPUs (AMD EPYC).", "Our DFT code, r²SCAN DFPT Γ-point phonons, permittivity and Born charges with their ground state (8 atoms, 75 k-points, 6×6×6 k-mesh for the density and further k-points of its own for the field's response): 62 s on 16 vCPUs (AMD EPYC).", "pydefect, finite-size charge corrections, 22 runs: 2 to 3 s each on 4 vCPUs (AMD EPYC), summing to 48 s.", "Its runs, timed or not, include those on the perfect crystal, and the semilocal search for the defect's structures."]}}